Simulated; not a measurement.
{"formula": "CsCuF4", "space_group": "I4/mcm", "property": "elastic stiffness", "method": {"name": "r²SCAN, from the stresses under small strains with the atoms relaxed, at 0 K", "program": "dft", "known_error": "In our tests of r²SCAN on semiconductors and insulators without moments, the bulk modulus was typically 6% from the measured one (167 crystals), and the shear modulus 4%, mostly too high (57)."}, "notes": ["The remaining notes are on the crystal's structure and ground state.", "A real form can lie above another if it is made at high pressure or temperature. DFT can also misrank two forms, as r²SCAN puts rutile above anatase, and hcp Co above bcc.", "In our tests on oxides and fluorides of Cu or Ag that is beyond divalent, the gap in r²SCAN was typically 45 to 65% narrower than HSE06's, which may itself be too wide."], "caution": "Some of these results are doubtful; see the notes after them.", "values": {"bulk_modulus_GPa": null, "shear_modulus_GPa": null, "young_modulus_GPa": null, "poisson_ratio": null, "elastically_stable": null, "elastic_constants_GPa": null, "density_g_per_cm3": 3.84}, "structure": {"cell": {"a": 6.203, "c": 12.261}, "sites": [["Cs", "4a", 0, 0, 0.25], ["Cu", "4d", 0, 0.5, 0], ["F", "16l", 0.1415, 0.6415, 0.1005]], "relaxed_in": "r²SCAN", "starting_structure": "a calculated one from the Materials Project"}, "ground_state": {"method": "r²SCAN", "program": "dft", "energy_above_hull_meV_per_atom": 62, "magnetic_order": "none"}, "notes_on_the_results": {"notes": ["A strain of about 1% moves atoms by up to 0.92 Å, and that cell ends about 20 meV per atom below the relaxed crystal. So the crystal is unstable, or only a small barrier keeps it from a lower structure, and there are no reliable elastic constants. Atoms of the site F move furthest, one of them roughly along [2−11], under the strain ε₂ = −1%, ε₅ = +1.5% (x along a and y in the plane of a and b).", "A linear fit to the stresses all the same gives, in GPa, C₁₁ = 3.8, C₁₂ = −4.7, C₁₃ = 14.2, C₃₃ = 49.0, C₄₄ = 13.9, C₆₆ = 5.0 (atoms relaxed under strains of about 1%, x along a and y in the plane of a and b). By those the crystal would be mechanically unstable, but such a fit can't show that it is. These numbers may be far off, and don't count as results.", "That fit includes the lower structure's stress, so its numbers aren't this crystal's.", "The remaining notes are on the crystal's structure and ground state.", "The crystal lies 62 meV per atom above another structure of this formula, one from our own calculations in space group P4/mmm."]}, "run_times": {"this_property": ["r²SCAN relaxation in a fixed cell for the elastic constants, 2 runs (12 atoms, 75 k-points): 21 s (9 steps) and 21 s (10 steps) on 16 vCPUs (AMD EPYC).", "r²SCAN relaxation in a fixed cell for the elastic constants, 2 runs (12 atoms, 75 k-points, 3 steps): 22 to 24 s each on 4 vCPUs (AMD EPYC).", "Together these used 14 vCPU-minutes."]}}